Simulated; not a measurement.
{"formula": "CsLiSiAs2", "space_group": "Cmme", "property": "effective masses", "method": {"name": "r²SCAN+rVV10 without spin–orbit coupling or phonons, as the bare bands' conductivity masses, averaged over each edge's carriers at 300 K", "program": "The DFT code and BoltzTraP2 26.3.1", "known_error": "In our tests against HSE06 with spin–orbit coupling, r²SCAN's mean masses were 8% off for the electrons of 12 semiconductors and 13% off for the holes of nine, which were mostly too light."}, "notes": ["A carrier's mass is the harmonic mean over directions.", "The distance to the next band is the least at one k-point, among the states within 0.1 eV of the edge.", "The remaining notes are on the crystal's structure and ground state.", "The gap in r²SCAN+rVV10 is typically 20 to 30% too narrow, by our tests."], "structure": {"cell": {"a": 6.131, "b": 14.452, "c": 6.384}, "sites": [["Cs", "4g", 0, 0.25, 0.2365], ["Li", "4c", 0, 0, 0], ["Si", "4b", 0.25, 0, 0.5], ["As", "8m", 0, 0.0951, 0.6861]], "relaxed_in": "r²SCAN+rVV10", "starting_structure": "a calculated one from the Alexandria database"}, "values": {"electron_mass_mₑ": 0.54, "electron_masses_by_direction_mₑ": {"along c": 0.39, "along a": 0.54, "along b": 0.87}, "electron_density_of_states_mass_mₑ": 0.55, "effective_density_of_conduction_states_at_300_K_per_cm3": 1e+19, "conduction_bottom_at": "Γ", "distance_to_the_next_conduction_band_eV": 0.75, "hole_mass_mₑ": 0.82, "hole_masses_by_direction_mₑ": {"along a": 0.39, "along b": 1.3, "along c": 3.0}, "hole_density_of_states_mass_mₑ": 1.2, "effective_density_of_valence_states_at_300_K_per_cm3": 3.1e+19, "valence_top_at": "Γ", "distance_to_the_next_valence_band_eV": 0.43}, "ground_state": {"method": "r²SCAN+rVV10", "program": "dft", "energy_above_hull_meV_per_atom": 56, "magnetic_order": "none"}, "run_times": {"this_property": ["r²SCAN+rVV10 single point with band energies (10 atoms, 36 k-points, bands at 42 k-points): 14 s on 4 vCPUs (Intel Xeon).", "r²SCAN+rVV10 single point with band energies, 5 runs (10 atoms, 36 k-points): from 5 s (bands at 252 k-points) to 16 s (bands at 231 k-points) on 16 vCPUs, summing to 49 s.", "BoltzTraP2, band interpolation and Boltzmann transport (10 atoms, 3 bands, 611 irreducible k-points): 14 s on 4 vCPUs (Intel Xeon).", "Together these used 15 vCPU-minutes."]}}